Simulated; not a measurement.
{"material": "amorphous SiO₂/largely crystalline HfO₂ with an oxide layer of 75% Be and 25% Ti", "family": "dipole layers between amorphous silica and largely crystalline hafnia", "design": {"dopant": "Ti", "codopant": "Be", "share": 75}, "added_cations_1e14_per_cm2": {"Be": 5.44, "Ti": 1.81}, "method": "Learned potentials made this structure. NEP89 quenched the two films, and PET-MAD relaxed them, and then, with every mass set to 25 u, melted the middle of the stack at 5000 K, held it at 3200 K for 4.5 ps, cooled it to 1400 K in 9 ps and then to 100 K, and relaxed it. r²SCAN at 500 eV (PAW, Γ point, dipole correction) then relaxed it for up to 12 steps, towards 0.12 eV/Å. Atoms tagged 0 stayed where the potentials put them, and those tagged 2 moved as one body. The undoped stacks' and crystalline oxides' values were calculated beforehand in the DFT code, with the same PAW files. A threshold shift is the vacuum step of a blank, which is the same stack with a layer of HfO₂, less this stack's.", "check_against_measurements": "This method missed its check: for six elements, differences between mean shifts were 0.32 V off, where 0.25 was allowed and predicting no change gives 0.44. That supports a large change's direction, and not its size. The other quantities are unchecked. No measured shift was compared for Be. Measured with Ti alone, in other stacks: about +0.25 V for 1 nm of its oxide (Maeng et al., Applied Physics Letters 96, 082905, 2010).", "limits": "There is no silicon channel, gate metal or fixed charge, and the layer was put at the interface by hand. The potentials have no explicit long-range electrostatics. PET-MAD's energies favour large dipoles more than r²SCAN's do, so it probably exaggerates differences between layers. The slab's free faces can set its gap. The melt's height is fixed by an assumed volume for each oxide, which the added thickness mostly repeats.", "note": "This is one small glass. Its step scatters from glass to glass by 0.6 to 1.2 V, depending on the layer, so only the mean of many is a prediction. A state's shares are as the DFT code divides it among the atoms, and another division would give other shares.", "zero_of_the_shifts": "The blank only adds HfO₂ to HfO₂, which should shift nothing, yet its vacuum step lies 0.26 ± 0.05 V from that of the stack with no layer, for an unknown cause. So the zero of these shifts is unsure by about that much, and those from the blank were mostly more negative than the measured ones.", "threshold_shift_of_all_cells_V": {"mean": 0.125, "standard_error": 0.074, "cells": 128, "mean_from_the_stack_with_no_layer": 0.389}, "r2SCAN": {"vacuum_step_hafnia_less_silica_eV": 0.514, "slab_gap_eV": 2.695, "highest_filled_state_shares": {"O": 0.95, "Si": 0.0, "Hf": 0.05, "Be": 0.0, "Ti": 0.0}, "lowest_empty_state_shares": {"O": 0.2, "Si": 0.01, "Hf": 0.01, "Be": 0.01, "Ti": 0.77}, "threshold_shift_V": -2.007, "largest_force_left_eV_per_angstrom": 0.101, "dopants": {"Be": {"effective_coordination_number": 2.94, "oxygen_bond_angstrom": 1.56, "share_of_its_oxygens_on_Si": 0.67, "share_of_its_oxygens_on_Hf": 0.44}, "Ti": {"effective_coordination_number": 3.74, "oxygen_bond_angstrom": 1.836, "share_of_its_oxygens_on_Si": 0.43, "share_of_its_oxygens_on_Hf": 0.43}}, "Si_O_Si_bridges": 40, "oxygens_on_one_Si": 16, "O_O_bonds": 0}, "HSE06_on_that_structure": {"vacuum_step_hafnia_less_silica_eV": 0.513, "slab_gap_eV": 3.933}, "structure_from_the_learned_potentials": {"cell_angstrom": [10.5, 10.5, 28.0], "elements": "O Si Si O O Si Si O O Si O O Si O O O O O Si O O O O O O O O O Si O O Si O O O Si Si O O O Si O O O Si O O Si O O Si Si Si O Si O O O O Si O O Si Si Si O Si Si O O O O Hf Hf O Hf Hf O O O Hf Hf O O O O O O O O O O Hf O O O Hf Hf Hf O O O O O O Hf O Hf O O O O O O O O O Hf Hf Hf O O O Hf O O O Hf O O Hf Hf Hf O O Hf O O Hf O O Hf O Hf O O O Be O Ti Ti Be O Be O O Be O O Be O Be", "tags": "100010111110100100110000101010101110111100001000010111000110101000100110121112112212122212122221121221112221121211222221211111121211212222111122111111111111111111", "positions_angstrom": [[5.521, 6.481, 15.033], [2.773, 7.508, 6.201], [5.548, 6.995, 7.005], [3.584, 1.217, 7.946], [1.067, 4.144, 14.086], [3.217, 6.475, 8.711], [0.051, 5.054, 10.738], [1.184, 1.325, 12.651], [2.616, 0.887, 10.408], [2.412, 8.659, 13.642], [8.354, 2.499, 9.186], [2.497, 7.604, 7.8], [4.628, 3.12, 15.635], [8.548, 8.969, 6.043], [0.393, 4.509, 6.779], [3.8, 7.873, 13.885], [6.854, 7.806, 7.517], [10.115, 5.268, 9.142], [3.959, 0.926, 9.47], [8.512, 9.766, 12.313], [9.142, 8.653, 8.613], [6.147, 5.694, 6.243], [2.276, 0.732, 5.813], [8.913, 0.657, 7.58], [3.681, 5.604, 12.756], [10.33, 0.14, 5.436], [2.406, 9.309, 12.038], [8.212, 4.478, 7.487], [2.496, 0.612, 12.024], [4.796, 1.503, 5.663], [10.234, 6.064, 11.965], [2.027, 4.667, 6.733], [3.013, 6.836, 10.363], [10.019, 0.041, 10.122], [4.979, 2.132, 9.969], [0.05, 9.358, 9.033], [5.442, 3.662, 9.727], [5.579, 1.816, 15.964], [1.208, 6.808, 17.083], [4.759, 10.047, 9.61], [6.69, 4.342, 6.944], [7.545, 0.778, 5.319], [4.416, 7.71, 6.049], [2.776, 3.269, 6.323], [8.732, 0.236, 11.058], [5.593, 3.934, 8.086], [2.401, 5.958, 5.765], [9.656, 5.201, 7.595], [9.346, 6.672, 6.984], [8.322, 1.711, 11.584], [8.824, 0.057, 6.048], [3.161, 5.355, 11.262], [4.079, 6.294, 14.268], [0.964, 8.414, 9.92], [1.202, 10.078, 6.141], [2.55, 5.073, 8.221], [4.798, 6.534, 8.365], [1.675, 4.733, 10.98], [4.295, 4.614, 10.382], [6.364, 1.635, 6.076], [6.821, 3.866, 10.634], [6.475, 1.238, 7.659], [8.248, 3.068, 10.697], [3.366, 1.736, 6.43], [7.773, 1.135, 8.642], [0.888, 9.844, 7.731], [7.095, 9.832, 13.164], [8.456, 7.984, 7.309], [6.737, 3.186, 5.831], [5.926, 9.882, 11.964], [7.448, 0.06, 9.888], [1.851, 8.677, 5.547], [2.978, 5.796, 17.539], [4.564, 2.079, 22.255], [4.352, 0.322, 17.602], [7.996, 3.15, 18.557], [1.224, 8.416, 18.468], [2.813, 0.931, 22.679], [9.963, 7.307, 18.68], [0.523, 1.412, 15.605], [2.811, 9.997, 21.151], [6.316, 9.995, 21.15], [6.963, 1.544, 18.506], [4.564, 3.332, 20.673], [2.959, 8.793, 16.852], [6.316, 8.622, 22.62], [9.814, 8.622, 22.631], [8.075, 8.584, 20.668], [5.65, 3.712, 14.479], [2.812, 6.184, 22.68], [2.836, 7.29, 18.946], [4.564, 0.608, 20.864], [9.811, 4.742, 21.156], [8.063, 5.86, 20.86], [6.315, 0.93, 22.678], [2.747, 9.908, 19.129], [8.217, 8.368, 18.589], [4.563, 7.33, 22.252], [7.346, 2.602, 14.901], [1.056, 8.584, 20.668], [8.066, 3.334, 20.671], [7.717, 3.899, 16.558], [6.332, 9.407, 18.928], [6.62, 0.86, 13.653], [1.063, 0.611, 20.862], [2.81, 4.743, 21.158], [4.562, 5.857, 20.865], [1.113, 3.211, 18.5], [2.612, 4.53, 19.019], [6.315, 3.372, 22.626], [9.768, 9.822, 19.009], [8.066, 0.611, 20.859], [7.939, 6.68, 17.334], [6.621, 4.643, 18.9], [1.062, 3.333, 20.676], [2.809, 8.623, 22.619], [6.314, 6.182, 22.678], [8.066, 2.078, 22.253], [6.314, 4.744, 21.155], [6.301, 5.438, 17.073], [4.565, 8.582, 20.668], [2.232, 1.647, 17.988], [3.884, 1.044, 12.68], [6.404, 0.24, 17.087], [4.613, 4.217, 16.863], [9.833, 2.093, 18.289], [8.208, 9.549, 17.029], [8.065, 7.33, 22.251], [2.368, 10.026, 14.445], [9.809, 3.37, 22.629], [9.678, 0.46, 17.157], [2.457, 0.154, 16.324], [1.06, 7.331, 22.252], [9.829, 4.552, 18.807], [9.81, 6.178, 22.68], [9.814, 9.992, 21.153], [9.813, 0.927, 22.681], [1.061, 5.858, 20.864], [4.405, 8.63, 18.285], [3.011, 5.581, 15.274], [0.762, 9.772, 16.934], [9.949, 5.874, 17.218], [2.813, 3.373, 22.631], [1.063, 2.077, 22.258], [4.885, 6.67, 17.766], [6.924, 8.673, 14.183], [3.082, 2.785, 15.301], [5.978, 10.018, 10.442], [1.248, 7.555, 13.715], [0.381, 2.334, 14.061], [0.341, 5.93, 13.768], [2.121, 8.305, 10.793], [5.628, 8.898, 16.464], [3.341, 0.79, 18.645], [1.265, 4.3, 16.789], [8.087, 1.199, 16.057], [5.295, 0.668, 12.779], [9.147, 2.711, 13.948], [9.756, 5.994, 15.108], [5.974, 8.066, 15.229], [9.595, 3.799, 11.113], [2.13, 4.116, 15.354]]}, "structure_after_r2SCAN": {"cell_angstrom": [10.5, 10.5, 28.0], "elements": "O Si Si O O Si Si O O Si O O Si O O O O O Si O O O O O O O O O Si O O Si O O O Si Si O O O Si O O O Si O O Si O O Si Si Si O Si O O O O Si O O Si Si Si O Si Si O O O O Hf Hf O Hf Hf O O O Hf Hf O O O O O O O O O O Hf O O O Hf Hf Hf O O O O O O Hf O Hf O O O O O O O O O Hf Hf Hf O O O Hf O O O Hf O O Hf Hf Hf O O Hf O O Hf O O Hf O Hf O O O Be O Ti Ti Be O Be O O Be O O Be O Be", "tags": "100010111110100100110000101010101110111100001000010111000110101000100110121112112212122212122221121221112221121211222221211111121211212222111122111111111111111111", "positions_angstrom": [[5.446, 6.29, 14.865], [2.773, 7.508, 6.201], [5.548, 6.995, 7.005], [3.584, 1.217, 7.946], [0.957, 4.089, 13.891], [3.217, 6.475, 8.711], [0.025, 5.016, 10.72], [1.144, 1.218, 12.538], [2.603, 0.785, 10.34], [2.378, 8.565, 13.558], [8.349, 2.496, 9.182], [2.497, 7.604, 7.8], [4.496, 2.928, 15.339], [8.548, 8.969, 6.043], [0.393, 4.509, 6.779], [3.762, 7.756, 13.732], [6.854, 7.806, 7.517], [10.115, 5.268, 9.142], [3.967, 0.865, 9.453], [8.513, 9.648, 12.211], [9.142, 8.653, 8.613], [6.147, 5.694, 6.243], [2.276, 0.732, 5.813], [8.913, 0.657, 7.58], [3.656, 5.46, 12.665], [10.33, 0.14, 5.436], [2.374, 9.212, 11.953], [8.212, 4.478, 7.487], [2.47, 0.496, 11.964], [4.796, 1.503, 5.663], [10.217, 6.084, 11.876], [2.027, 4.667, 6.733], [2.97, 6.771, 10.346], [10.026, 0.047, 10.094], [4.984, 2.072, 9.955], [0.05, 9.358, 9.033], [5.424, 3.605, 9.714], [5.416, 1.612, 15.703], [1.025, 6.599, 16.866], [4.78, 9.992, 9.501], [6.69, 4.342, 6.944], [7.545, 0.778, 5.319], [4.416, 7.71, 6.049], [2.776, 3.269, 6.323], [8.725, 0.191, 11.024], [5.593, 3.934, 8.086], [2.401, 5.958, 5.765], [9.656, 5.201, 7.595], [9.346, 6.672, 6.984], [8.287, 1.654, 11.55], [8.824, 0.057, 6.048], [3.111, 5.252, 11.195], [3.993, 6.179, 14.143], [0.933, 8.357, 9.876], [1.202, 10.078, 6.141], [2.55, 5.073, 8.221], [4.798, 6.534, 8.365], [1.633, 4.639, 10.92], [4.249, 4.554, 10.294], [6.364, 1.635, 6.076], [6.789, 3.828, 10.627], [6.475, 1.238, 7.659], [8.218, 3.036, 10.703], [3.366, 1.736, 6.43], [7.773, 1.135, 8.642], [0.888, 9.844, 7.731], [7.08, 9.598, 13.035], [8.456, 7.984, 7.309], [6.737, 3.186, 5.831], [5.91, 9.64, 11.83], [7.45, 0.026, 9.843], [1.851, 8.677, 5.547], [2.808, 5.611, 17.333], [4.381, 1.838, 21.999], [4.214, 0.108, 17.398], [7.848, 2.905, 18.335], [1.028, 8.186, 18.246], [2.63, 0.689, 22.423], [9.768, 7.086, 18.456], [0.428, 1.249, 15.458], [2.627, 9.755, 20.896], [6.133, 9.754, 20.894], [6.796, 1.315, 18.276], [4.38, 3.091, 20.417], [2.828, 8.546, 16.59], [6.132, 8.381, 22.364], [9.63, 8.38, 22.375], [7.891, 8.343, 20.412], [5.568, 3.505, 14.217], [2.628, 5.942, 22.424], [2.663, 7.088, 18.719], [4.38, 0.366, 20.608], [9.628, 4.5, 20.9], [7.88, 5.619, 20.604], [6.131, 0.689, 22.422], [2.562, 9.708, 18.852], [8.024, 8.157, 18.338], [4.38, 7.088, 21.996], [7.265, 2.439, 14.714], [0.872, 8.342, 20.412], [7.882, 3.093, 20.415], [7.594, 3.714, 16.345], [6.168, 9.181, 18.68], [6.584, 0.607, 13.529], [0.879, 0.37, 20.607], [2.627, 4.502, 20.902], [4.379, 5.616, 20.609], [0.955, 3.004, 18.255], [2.442, 4.316, 18.772], [6.132, 3.13, 22.37], [9.587, 9.594, 18.757], [7.882, 0.369, 20.604], [7.751, 6.478, 17.109], [6.447, 4.393, 18.672], [0.879, 3.091, 20.42], [2.626, 8.382, 22.364], [6.13, 5.941, 22.423], [7.882, 1.836, 21.998], [6.13, 4.502, 20.899], [6.137, 5.212, 16.881], [4.381, 8.341, 20.412], [2.14, 1.474, 17.801], [3.896, 0.897, 12.559], [6.248, 0.043, 16.839], [4.474, 4.012, 16.58], [9.683, 1.864, 18.072], [8.052, 9.334, 16.768], [7.882, 7.088, 21.995], [2.366, 9.972, 14.287], [9.626, 3.128, 22.374], [9.526, 0.233, 16.949], [2.328, -0.065, 16.215], [0.877, 7.089, 21.996], [9.657, 4.324, 18.561], [9.627, 5.937, 22.424], [9.63, 9.75, 20.898], [9.63, 0.685, 22.425], [0.878, 5.617, 20.608], [4.252, 8.408, 18.055], [2.869, 5.497, 15.1], [0.605, 9.544, 16.705], [9.758, 5.672, 17.017], [2.63, 3.131, 22.375], [0.879, 1.835, 22.002], [4.728, 6.46, 17.551], [6.942, 8.396, 14.006], [2.939, 2.695, 14.975], [5.99, 9.885, 10.334], [1.191, 7.502, 13.654], [0.342, 2.227, 13.958], [0.274, 5.87, 13.685], [2.074, 8.214, 10.76], [5.49, 8.705, 16.214], [3.238, 0.599, 18.471], [1.115, 4.094, 16.542], [7.957, 1.025, 15.864], [5.269, 0.421, 12.677], [9.104, 2.584, 13.84], [9.577, 5.886, 14.914], [5.946, 7.844, 15.049], [9.551, 3.782, 11.112], [2.02, 4.012, 15.139]]}, "run_times": ["melt and quench of 2 cells with the learned potential PET-MAD, 64 runs (162 atoms): 3,351 to 7,059 s each on 4 vCPUs (AMD EPYC).", "r²SCAN relaxation, 128 runs (162 atoms): 124 to 1,234 s each on 16 vCPUs (AMD EPYC, Intel Xeon).", "HSE06 single point, 4 runs (162 atoms): 381 to 1,154 s each on 16 vCPUs (AMD EPYC, Intel Xeon)."]}